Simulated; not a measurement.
{"material": "amorphous Ta₀.₆Al₀.₄O₁.₈N₀.₂ on 4H-SiC", "family": "amorphous insulators on GaN and silicon carbide", "design": {"channel": "4H-SiC", "host": "Ta", "guest": "Al", "share": 0.4, "nitrogen": 0.1}, "what": "one periodic stack of amorphous Ta₀.₆Al₀.₄O₁.₈N₀.₂ and 4H-SiC(0001), with two interfaces", "formula": "Al13Ta20C120H24N7O71Si120", "method": "Quenched from the melt with the learned potential PET-MAD, and partly relaxed in r²SCAN with the channel's inner planes held. The barriers use this stack's line-up, HSE06 edges for the channel, and dielectric-dependent PBE0 edges for the vibrating glass. The channel is two mirrored halves, whose backs are capped with hydrogen and face each other across a gap.", "check_against_measurements": {"summary": "Barriers for holes were compared with 18 photoemission values from three groups, mostly of simple oxides on GaN. A change of insulator within one group's values was 0.63 eV off, against 1.03 eV for predicting no change, but among the metal oxides alone it was hardly better than predicting no change. Barriers for electrons failed the same check (1.6 eV off, no better than no change), and oxynitrides, the interface's own dipole and the other properties are unchecked.", "properties": {"barrier for holes": {"bar": "missed, with an error in a change of 0.63 eV, where 0.5 was allowed and predicting no change gives 1.03", "least_change_taken_as_resolved": "0.65 eV"}}, "failed": {"barrier for electrons": "an error in a change of 1.63 eV, against a bar of 0.50 and 1.60 for predicting no change"}}, "known_limit": "Against 12 measured cases on GaN and SiC, ten of this method's conduction edges were within about 0.8 eV, as often high as low. MgO's was about 3 eV too low, and that of an oxide of Al and Ti 1.5 eV too high. So a change in the barrier for electrons between insulators was no better than predicting none.", "caveats": ["By our own rule, a cell is partly crystallised if its cations' strongest Bragg peak is over half a perfect crystal's. Glassy ones have 0.15 to 0.4 of it, and some lie between.", "The hybrid's gaps of these glasses can miss those of real films by about 2 eV either way. Silica's is 9.9 eV against a measured 8.9 (Afanas'ev and Stesmans, 2000), and MgO's barriers on GaN are 2.3 eV for holes and 0.1 for electrons, against a measured 1.2 and 2.8 (Supardan and colleagues, 2019)."], "quench_ps": 13.8, "partly_crystallised": false, "strongest_bragg_peak_of_the_cations": 0.254, "barriers_ev": {"electrons": 0.244, "holes": 2.076}, "r2scan_gap_at_one_k_point_ev": 2.077, "largest_force_left_ev_angstrom": 0.142, "structure_from_learned_potential": {"lattice_angstrom": [[9.228, 5.328, 0.0], [-9.228, 5.328, 0.0], [0.0, 0.0, 44.279]], "sites_fractional": [["Si", 0.9973, 0.5018, 0.6172], ["Si", 0.1687, 0.8389, 0.6192], ["Si", 0.9978, 0.0001, 0.6167], ["Si", 0.1608, 0.337, 0.6199], ["Si", 0.3287, 0.6705, 0.6211], ["Si", 0.3321, 0.1733, 0.6201], ["Si", 0.4974, 0.5003, 0.6196], ["Si", 0.6667, 0.8332, 0.6187], ["Si", 0.4989, 0.0066, 0.6184], ["Si", 0.6722, 0.3396, 0.6205], ["Si", 0.8319, 0.6661, 0.6182], ["Si", 0.8332, 0.1698, 0.6173], ["C", 0.1656, 0.6703, 0.6046], ["C", 0.3323, 0.0065, 0.6046], ["C", 0.1651, 0.1708, 0.605], ["C", 0.331, 0.503, 0.6063], ["C", 0.4989, 0.8356, 0.6062], ["C", 0.5017, 0.3359, 0.606], ["C", 0.6644, 0.666, 0.6045], ["C", 0.8307, 0.0001, 0.6039], ["C", 0.6667, 0.1711, 0.6051], ["C", 0.8325, 0.5025, 0.6038], ["C", 0.9993, 0.8336, 0.605], ["C", 0.9987, 0.3359, 0.6034], ["Si", 0.1669, 0.6675, 0.5622], ["Si", 0.333, 0.0015, 0.5622], ["Si", 0.1668, 0.1678, 0.5622], ["Si", 0.3327, 0.5007, 0.5628], ["Si", 0.4994, 0.8332, 0.5627], ["Si", 0.5005, 0.3336, 0.5627], ["Si", 0.6659, 0.6661, 0.562], ["Si", 0.8325, 0.9997, 0.5616], ["Si", 0.6665, 0.1678, 0.5622], ["Si", 0.8328, 0.5002, 0.5617], ["Si", 0.0, 0.8329, 0.562], ["Si", 0.0003, 0.3338, 0.5615], ["C", 0.1667, 0.5, 0.5479], ["C", 0.3333, 0.8333, 0.5479], ["C", 0.1667, 1.0, 0.5479], ["C", 0.3333, 0.3333, 0.5479], ["C", 0.5, 0.6667, 0.5479], ["C", 0.5, 0.1667, 0.5479], ["C", 0.6667, 0.5, 0.5479], ["C", 0.8333, 0.8333, 0.5479], ["C", 0.6667, 1.0, 0.5479], ["C", 0.8333, 0.3333, 0.5479], ["C", 0.0, 0.6667, 0.5479], ["C", 0.0, 0.1667, 0.5479], ["Si", 0.1667, 0.5, 0.5052], ["Si", 0.3333, 0.8333, 0.5052], ["Si", 0.1667, 1.0, 0.5052], ["Si", 0.3333, 0.3333, 0.5052], ["Si", 0.5, 0.6667, 0.5052], ["Si", 0.5, 0.1667, 0.5052], ["Si", 0.6667, 0.5, 0.5052], ["Si", 0.8333, 0.8333, 0.5052], ["Si", 0.6667, 1.0, 0.5052], ["Si", 0.8333, 0.3333, 0.5052], ["Si", 0.0, 0.6667, 0.5052], ["Si", 0.0, 0.1667, 0.5052], ["C", 0.1667, 0.6667, 0.4909], ["C", 0.3333, 0.0, 0.4909], ["C", 0.1667, 0.1667, 0.4909], ["C", 0.3333, 0.5, 0.4909], ["C", 0.5, 0.8333, 0.4909], ["C", 0.5, 0.3333, 0.4909], ["C", 0.6667, 0.6667, 0.4909], ["C", 0.8333, 0.0, 0.4909], ["C", 0.6667, 0.1667, 0.4909], ["C", 0.8333, 0.5, 0.4909], ["C", 0.0, 0.8333, 0.4909], ["C", 0.0, 0.3333, 0.4909], ["Si", 0.1667, 0.6667, 0.4483], ["Si", 0.3333, 0.0, 0.4483], ["Si", 0.1667, 0.1667, 0.4483], ["Si", 0.3333, 0.5, 0.4483], ["Si", 0.5, 0.8333, 0.4483], ["Si", 0.5, 0.3333, 0.4483], ["Si", 0.6667, 0.6667, 0.4483], ["Si", 0.8333, 0.0, 0.4483], ["Si", 0.6667, 0.1667, 0.4483], ["Si", 0.8333, 0.5, 0.4483], ["Si", 0.0, 0.8333, 0.4483], ["Si", 0.0, 0.3333, 0.4483], ["C", 1.0, 0.5, 0.4342], ["C", 0.1667, 0.8333, 0.4342], ["C", 0.0, 0.0, 0.4342], ["C", 0.1667, 0.3333, 0.4342], ["C", 0.3333, 0.6667, 0.4342], ["C", 0.3333, 0.1667, 0.4342], ["C", 0.5, 0.5, 0.4342], ["C", 0.6667, 0.8333, 0.4342], ["C", 0.5, 1.0, 0.4342], ["C", 0.6667, 0.3333, 0.4342], ["C", 0.8333, 0.6667, 0.4342], ["C", 0.8333, 0.1667, 0.4342], ["Si", 1.0, 0.5, 0.3914], ["Si", 0.1667, 0.8333, 0.3914], ["Si", 0.0, 0.0, 0.3914], ["Si", 0.1667, 0.3333, 0.3914], ["Si", 0.3333, 0.6667, 0.3914], ["Si", 0.3333, 0.1667, 0.3914], ["Si", 0.5, 0.5, 0.3914], ["Si", 0.6667, 0.8333, 0.3914], ["Si", 0.5, 1.0, 0.3914], ["Si", 0.6667, 0.3333, 0.3914], ["Si", 0.8333, 0.6667, 0.3914], ["Si", 0.8333, 0.1667, 0.3914], ["C", 0.1667, 0.6667, 0.3772], ["C", 0.3333, 0.0, 0.3772], ["C", 0.1667, 0.1667, 0.3772], ["C", 0.3333, 0.5, 0.3772], ["C", 0.5, 0.8333, 0.3772], ["C", 0.5, 0.3333, 0.3772], ["C", 0.6667, 0.6667, 0.3772], ["C", 0.8333, 0.0, 0.3772], ["C", 0.6667, 0.1667, 0.3772], ["C", 0.8333, 0.5, 0.3772], ["C", 0.0, 0.8333, 0.3772], ["C", 0.0, 0.3333, 0.3772], ["H", 0.1667, 0.6667, 0.353], ["H", 0.3333, 0.0, 0.353], ["H", 0.1667, 0.1667, 0.353], ["H", 0.3333, 0.5, 0.353], ["H", 0.5, 0.8333, 0.353], ["H", 0.5, 0.3333, 0.353], ["H", 0.6667, 0.6667, 0.353], ["H", 0.8333, 0.0, 0.353], ["H", 0.6667, 0.1667, 0.353], ["H", 0.8333, 0.5, 0.353], ["H", 0.0, 0.8333, 0.353], ["H", 0.0, 0.3333, 0.353], ["Si", 0.9945, 0.5035, 0.9982], ["Si", 0.1576, 0.8315, 0.9986], ["Si", 0.9963, 0.999, 0.0033], ["Si", 0.1683, 0.3414, 0.9996], ["Si", 0.3358, 0.6718, 0.998], ["Si", 0.3301, 0.1685, 0.9977], ["Si", 0.4971, 0.5007, 0.001], ["Si", 0.6654, 0.8372, 0.0016], ["Si", 0.4974, 0.0009, 0.9997], ["Si", 0.6582, 0.3319, 0.9967], ["Si", 0.8282, 0.6662, 0.0013], ["Si", 0.8389, 0.1695, 0.9997], ["C", 0.1652, 0.6684, 0.0123], ["C", 0.3285, 0.0005, 0.0123], ["C", 0.1663, 0.1712, 0.0135], ["C", 0.3324, 0.5046, 0.0143], ["C", 0.4978, 0.836, 0.0146], ["C", 0.4954, 0.332, 0.0137], ["C", 0.6633, 0.6683, 0.0145], ["C", 0.8313, 0.0013, 0.0157], ["C", 0.6667, 0.1686, 0.0122], ["C", 0.8265, 0.4971, 0.0135], ["C", 0.9961, 0.8316, 0.0157], ["C", 0.0014, 0.34, 0.0137], ["Si", 0.1665, 0.6669, 0.0559], ["Si", 0.3323, 0.0001, 0.056], ["Si", 0.1676, 0.1683, 0.0566], ["Si", 0.3328, 0.5009, 0.0567], ["Si", 0.4991, 0.8336, 0.0569], ["Si", 0.4991, 0.3325, 0.0564], ["Si", 0.6661, 0.6669, 0.0571], ["Si", 0.8326, 0.0003, 0.0576], ["Si", 0.6669, 0.1674, 0.0558], ["Si", 0.8318, 0.4986, 0.0563], ["Si", 0.9996, 0.8325, 0.0575], ["Si", 0.0005, 0.3351, 0.0564], ["C", 0.1667, 0.5, 0.071], ["C", 0.3333, 0.8333, 0.071], ["C", 0.1667, 1.0, 0.071], ["C", 0.3333, 0.3333, 0.071], ["C", 0.5, 0.6667, 0.071], ["C", 0.5, 0.1667, 0.071], ["C", 0.6667, 0.5, 0.071], ["C", 0.8333, 0.8333, 0.071], ["C", 0.6667, 1.0, 0.071], ["C", 0.8333, 0.3333, 0.071], ["C", 0.0, 0.6667, 0.071], ["C", 0.0, 0.1667, 0.071], ["Si", 0.1667, 0.5, 0.1137], ["Si", 0.3333, 0.8333, 0.1137], ["Si", 0.1667, 1.0, 0.1137], ["Si", 0.3333, 0.3333, 0.1137], ["Si", 0.5, 0.6667, 0.1137], ["Si", 0.5, 0.1667, 0.1137], ["Si", 0.6667, 0.5, 0.1137], ["Si", 0.8333, 0.8333, 0.1137], ["Si", 0.6667, 1.0, 0.1137], ["Si", 0.8333, 0.3333, 0.1137], ["Si", 0.0, 0.6667, 0.1137], ["Si", 0.0, 0.1667, 0.1137], ["C", 0.1667, 0.6667, 0.128], ["C", 0.3333, 0.0, 0.128], ["C", 0.1667, 0.1667, 0.128], ["C", 0.3333, 0.5, 0.128], ["C", 0.5, 0.8333, 0.128], ["C", 0.5, 0.3333, 0.128], ["C", 0.6667, 0.6667, 0.128], ["C", 0.8333, 0.0, 0.128], ["C", 0.6667, 0.1667, 0.128], ["C", 0.8333, 0.5, 0.128], ["C", 0.0, 0.8333, 0.128], ["C", 0.0, 0.3333, 0.128], ["Si", 0.1667, 0.6667, 0.1706], ["Si", 0.3333, 0.0, 0.1706], ["Si", 0.1667, 0.1667, 0.1706], ["Si", 0.3333, 0.5, 0.1706], ["Si", 0.5, 0.8333, 0.1706], ["Si", 0.5, 0.3333, 0.1706], ["Si", 0.6667, 0.6667, 0.1706], ["Si", 0.8333, 0.0, 0.1706], ["Si", 0.6667, 0.1667, 0.1706], ["Si", 0.8333, 0.5, 0.1706], ["Si", 0.0, 0.8333, 0.1706], ["Si", 0.0, 0.3333, 0.1706], ["C", 1.0, 0.5, 0.1847], ["C", 0.1667, 0.8333, 0.1847], ["C", 0.0, 0.0, 0.1847], ["C", 0.1667, 0.3333, 0.1847], ["C", 0.3333, 0.6667, 0.1847], ["C", 0.3333, 0.1667, 0.1847], ["C", 0.5, 0.5, 0.1847], ["C", 0.6667, 0.8333, 0.1847], ["C", 0.5, 1.0, 0.1847], ["C", 0.6667, 0.3333, 0.1847], ["C", 0.8333, 0.6667, 0.1847], ["C", 0.8333, 0.1667, 0.1847], ["Si", 1.0, 0.5, 0.2275], ["Si", 0.1667, 0.8333, 0.2275], ["Si", 0.0, 0.0, 0.2275], ["Si", 0.1667, 0.3333, 0.2275], ["Si", 0.3333, 0.6667, 0.2275], ["Si", 0.3333, 0.1667, 0.2275], ["Si", 0.5, 0.5, 0.2275], ["Si", 0.6667, 0.8333, 0.2275], ["Si", 0.5, 1.0, 0.2275], ["Si", 0.6667, 0.3333, 0.2275], ["Si", 0.8333, 0.6667, 0.2275], ["Si", 0.8333, 0.1667, 0.2275], ["C", 0.1667, 0.6667, 0.2417], ["C", 0.3333, 0.0, 0.2417], ["C", 0.1667, 0.1667, 0.2417], ["C", 0.3333, 0.5, 0.2417], ["C", 0.5, 0.8333, 0.2417], ["C", 0.5, 0.3333, 0.2417], ["C", 0.6667, 0.6667, 0.2417], ["C", 0.8333, 0.0, 0.2417], ["C", 0.6667, 0.1667, 0.2417], ["C", 0.8333, 0.5, 0.2417], ["C", 0.0, 0.8333, 0.2417], ["C", 0.0, 0.3333, 0.2417], ["H", 0.1667, 0.6667, 0.2659], ["H", 0.3333, 0.0, 0.2659], ["H", 0.1667, 0.1667, 0.2659], ["H", 0.3333, 0.5, 0.2659], ["H", 0.5, 0.8333, 0.2659], ["H", 0.5, 0.3333, 0.2659], ["H", 0.6667, 0.6667, 0.2659], ["H", 0.8333, 0.0, 0.2659], ["H", 0.6667, 0.1667, 0.2659], ["H", 0.8333, 0.5, 0.2659], ["H", 0.0, 0.8333, 0.2659], ["H", 0.0, 0.3333, 0.2659], ["O", 0.7001, 0.3591, 0.6572], ["O", 0.8731, 0.1727, 0.9644], ["Al", 0.4173, 0.3353, 0.7651], ["O", 0.9545, 0.2828, 0.9088], ["Ta", 0.9751, 0.9397, 0.7726], ["O", 0.7857, 0.5477, 0.9068], ["Ta", 0.394, 0.5862, 0.7433], ["O", 0.0005, 0.9957, 0.967], ["O", 0.0145, 0.1145, 0.7572], ["Al", 0.0188, 0.2272, 0.9402], ["Al", 0.6121, 0.238, 0.8668], ["Ta", 0.9821, 0.1392, 0.6777], ["O", 0.2184, 0.078, 0.8612], ["O", 0.2783, 0.6614, 0.7544], ["O", 0.9842, 0.1717, 0.8566], ["O", 0.0664, 0.2836, 0.8075], ["O", 0.4442, 0.3927, 0.9113], ["Al", 0.4617, 0.4249, 0.872], ["O", 0.4114, 0.3309, 0.7223], ["O", 0.5129, 0.1811, 0.9003], ["O", 0.9807, 0.8226, 0.9142], ["O", 0.2066, 0.8115, 0.8564], ["O", 0.8727, 0.4056, 0.8058], ["O", 0.7491, 0.9337, 0.8694], ["Ta", 0.3323, 0.9845, 0.8749], ["N", 0.146, 0.3393, 0.6595], ["O", 0.8006, 0.832, 0.7425], ["O", 0.6776, 0.0698, 0.7526], ["O", 0.9906, 0.9999, 0.654], ["O", 0.834, 0.73, 0.7883], ["O", 0.4586, 0.8842, 0.8878], ["O", 0.1894, 0.856, 0.6558], ["N", 0.6665, 0.1713, 0.8026], ["O", 0.524, 0.8988, 0.7033], ["Al", 0.0743, 0.4478, 0.8921], ["O", 0.5169, 0.8237, 0.8289], ["O", 0.2597, 0.8442, 0.7175], ["Al", 0.7308, 0.6345, 0.752], ["O", 0.1393, 0.18, 0.7041], ["O", 0.8469, 0.1702, 0.6537], ["O", 0.5243, 0.7072, 0.9121], ["O", 0.2719, 0.3985, 0.7625], ["O", 0.2442, 0.4833, 0.9033], ["O", 0.5652, 0.6892, 0.7128], ["Ta", 0.9065, 0.6027, 0.8024], ["O", 0.4862, 0.0094, 0.6549], ["Ta", 0.3752, 0.5361, 0.9355], ["Ta", 0.3454, 0.8549, 0.6799], ["N", 0.306, 0.6764, 0.6602], ["N", 0.3601, 0.6787, 0.9591], ["Ta", 0.5644, 0.7956, 0.8687], ["O", 0.0209, 0.5188, 0.7054], ["O", 0.7404, 0.3197, 0.718], ["O", 0.5499, 0.8008, 0.7642], ["O", 0.0601, 0.6072, 0.9026], ["O", 0.8269, 0.6621, 0.9646], ["O", 0.3251, 0.1636, 0.9593], ["Al", 0.4605, 0.1483, 0.8012], ["O", 0.8212, 0.6561, 0.6555], ["O", 0.0459, 0.0068, 0.8113], ["Ta", 0.7509, 0.2988, 0.7641], ["O", 0.4674, 0.1117, 0.8428], ["O", 0.4976, 0.9914, 0.9622], ["Ta", 0.588, 0.9584, 0.7943], ["O", 0.836, 0.0516, 0.7065], ["Ta", 0.6563, 0.6527, 0.6789], ["Al", 0.489, 0.273, 0.9333], ["Ta", 0.8346, 0.4654, 0.6907], ["Al", 0.8405, 0.1214, 0.8867], ["Ta", 0.1165, 0.9898, 0.9346], ["O", 0.798, 0.5096, 0.7636], ["O", 0.3295, 0.1994, 0.657], ["Ta", 0.2374, 0.8224, 0.7623], ["O", 0.7542, 0.586, 0.7097], ["N", 0.3999, 0.9584, 0.7849], ["Al", 0.079, 0.2938, 0.768], ["O", 0.3315, 0.2186, 0.7993], ["O", 0.6651, 0.8511, 0.9646], ["O", 0.9817, 0.5183, 0.9613], ["O", 0.1181, 0.915, 0.7553], ["O", 0.0376, 0.47, 0.8543], ["N", 0.4971, 0.4987, 0.6596], ["O", 0.5428, 0.2671, 0.7679], ["Ta", 0.5528, 0.8846, 0.9365], ["O", 0.8972, 0.6387, 0.8473], ["O", 0.7609, 0.2069, 0.8625], ["Ta", 0.9411, 0.641, 0.9342], ["Ta", 0.6694, 0.9184, 0.7285], ["O", 0.9369, 0.322, 0.7575], ["Al", 0.1485, 0.5091, 0.6791], ["Ta", 0.1583, 0.1816, 0.8364], ["O", 0.7107, 0.0281, 0.9168], ["Ta", 0.8723, 0.2324, 0.824], ["O", 0.5412, 0.537, 0.7624], ["O", 0.9916, 0.4948, 0.654], ["O", 0.5965, 0.6215, 0.865], ["O", 0.7939, 0.0375, 0.8079], ["O", 0.4872, 0.4938, 0.9643], ["O", 0.285, 0.4944, 0.7064], ["Al", 0.7416, 0.5784, 0.8709], ["O", 0.0818, 0.1296, 0.9176], ["O", 0.1261, 0.8249, 0.9619], ["N", 0.0945, 0.7036, 0.7927], ["O", 0.1783, 0.3553, 0.9613], ["Al", 0.0578, 0.6413, 0.8628], ["O", 0.6299, 0.3225, 0.9603], ["O", 0.3112, 0.3627, 0.8494], ["Ta", 0.318, 0.3265, 0.6872], ["O", 0.6129, 0.4002, 0.8583], ["O", 0.6784, 0.8162, 0.6559], ["O", 0.2662, 0.9746, 0.9138]]}, "structure_after_r2scan": {"lattice_angstrom": [[9.228, 5.328, 0.0], [-9.228, 5.328, 0.0], [0.0, 0.0, 44.279]], "sites_fractional": [["Si", 0.9984, 0.4995, 0.6175], ["Si", 0.1704, 0.8359, 0.6197], ["Si", 0.9998, 0.998, 0.6167], ["Si", 0.1625, 0.334, 0.6197], ["Si", 0.3296, 0.6666, 0.6208], ["Si", 0.3333, 0.1694, 0.6197], ["Si", 0.4985, 0.497, 0.6195], ["Si", 0.6678, 0.8298, 0.6191], ["Si", 0.5003, 0.0028, 0.619], ["Si", 0.6732, 0.3362, 0.6204], ["Si", 0.8342, 0.6646, 0.6179], ["Si", 0.8351, 0.1678, 0.618], ["C", 0.1664, 0.6676, 0.6047], ["C", 0.3341, 0.0036, 0.605], ["C", 0.1664, 0.168, 0.6049], ["C", 0.3326, 0.5003, 0.6062], ["C", 0.5003, 0.8329, 0.6064], ["C", 0.5028, 0.333, 0.606], ["C", 0.6657, 0.6638, 0.6045], ["C", 0.8319, 0.998, 0.6045], ["C", 0.6678, 0.1678, 0.6055], ["C", 0.8337, 0.5001, 0.6039], ["C", 0.0015, 0.8322, 0.6051], ["C", 0.9996, 0.3338, 0.6037], ["Si", 0.1668, 0.667, 0.5623], ["Si", 0.3333, 0.0009, 0.5623], ["Si", 0.1669, 0.1673, 0.5621], ["Si", 0.333, 0.5002, 0.5627], ["Si", 0.4998, 0.8328, 0.5628], ["Si", 0.5009, 0.3332, 0.5626], ["Si", 0.666, 0.6657, 0.562], ["Si", 0.8325, 0.9994, 0.5619], ["Si", 0.6667, 0.1671, 0.5624], ["Si", 0.8331, 0.4997, 0.5617], ["Si", 0.0006, 0.8327, 0.562], ["Si", 0.0003, 0.3334, 0.5617], ["C", 0.1667, 0.5, 0.5479], ["C", 0.3333, 0.8333, 0.5479], ["C", 0.1667, 1.0, 0.5479], ["C", 0.3333, 0.3333, 0.5479], ["C", 0.5, 0.6667, 0.5479], ["C", 0.5, 0.1667, 0.5479], ["C", 0.6667, 0.5, 0.5479], ["C", 0.8333, 0.8333, 0.5479], ["C", 0.6667, 1.0, 0.5479], ["C", 0.8333, 0.3333, 0.5479], ["C", 0.0, 0.6667, 0.5479], ["C", 0.0, 0.1667, 0.5479], ["Si", 0.1667, 0.5, 0.5052], ["Si", 0.3333, 0.8333, 0.5052], ["Si", 0.1667, 1.0, 0.5052], ["Si", 0.3333, 0.3333, 0.5052], ["Si", 0.5, 0.6667, 0.5052], ["Si", 0.5, 0.1667, 0.5052], ["Si", 0.6667, 0.5, 0.5052], ["Si", 0.8333, 0.8333, 0.5052], ["Si", 0.6667, 1.0, 0.5052], ["Si", 0.8333, 0.3333, 0.5052], ["Si", 0.0, 0.6667, 0.5052], ["Si", 0.0, 0.1667, 0.5052], ["C", 0.1667, 0.6667, 0.4909], ["C", 0.3333, 0.0, 0.4909], ["C", 0.1667, 0.1667, 0.4909], ["C", 0.3333, 0.5, 0.4909], ["C", 0.5, 0.8333, 0.4909], ["C", 0.5, 0.3333, 0.4909], ["C", 0.6667, 0.6667, 0.4909], ["C", 0.8333, 0.0, 0.4909], ["C", 0.6667, 0.1667, 0.4909], ["C", 0.8333, 0.5, 0.4909], ["C", 0.0, 0.8333, 0.4909], ["C", 0.0, 0.3333, 0.4909], ["Si", 0.1667, 0.6667, 0.4483], ["Si", 0.3333, 0.0, 0.4483], ["Si", 0.1667, 0.1667, 0.4483], ["Si", 0.3333, 0.5, 0.4483], ["Si", 0.5, 0.8333, 0.4483], ["Si", 0.5, 0.3333, 0.4483], ["Si", 0.6667, 0.6667, 0.4483], ["Si", 0.8333, 0.0, 0.4483], ["Si", 0.6667, 0.1667, 0.4483], ["Si", 0.8333, 0.5, 0.4483], ["Si", 0.0, 0.8333, 0.4483], ["Si", 0.0, 0.3333, 0.4483], ["C", 1.0, 0.5, 0.4342], ["C", 0.1667, 0.8333, 0.4342], ["C", 0.0, 0.0, 0.4342], ["C", 0.1667, 0.3333, 0.4342], ["C", 0.3333, 0.6667, 0.4342], ["C", 0.3333, 0.1667, 0.4342], ["C", 0.5, 0.5, 0.4342], ["C", 0.6667, 0.8333, 0.4342], ["C", 0.5, 1.0, 0.4342], ["C", 0.6667, 0.3333, 0.4342], ["C", 0.8333, 0.6667, 0.4342], ["C", 0.8333, 0.1667, 0.4342], ["Si", 1.0, 0.5, 0.3914], ["Si", 0.1667, 0.8333, 0.3914], ["Si", 0.0, 0.0, 0.3914], ["Si", 0.1667, 0.3333, 0.3914], ["Si", 0.3333, 0.6667, 0.3914], ["Si", 0.3333, 0.1667, 0.3914], ["Si", 0.5, 0.5, 0.3914], ["Si", 0.6667, 0.8333, 0.3914], ["Si", 0.5, 1.0, 0.3914], ["Si", 0.6667, 0.3333, 0.3914], ["Si", 0.8333, 0.6667, 0.3914], ["Si", 0.8333, 0.1667, 0.3914], ["C", 0.1667, 0.6667, 0.3772], ["C", 0.3333, 0.0, 0.3772], ["C", 0.1667, 0.1667, 0.3772], ["C", 0.3333, 0.5, 0.3772], ["C", 0.5, 0.8333, 0.3772], ["C", 0.5, 0.3333, 0.3772], ["C", 0.6667, 0.6667, 0.3772], ["C", 0.8333, 0.0, 0.3772], ["C", 0.6667, 0.1667, 0.3772], ["C", 0.8333, 0.5, 0.3772], ["C", 0.0, 0.8333, 0.3772], ["C", 0.0, 0.3333, 0.3772], ["H", 0.1667, 0.6667, 0.353], ["H", 0.3333, 0.0, 0.353], ["H", 0.1667, 0.1667, 0.353], ["H", 0.3333, 0.5, 0.353], ["H", 0.5, 0.8333, 0.353], ["H", 0.5, 0.3333, 0.353], ["H", 0.6667, 0.6667, 0.353], ["H", 0.8333, 0.0, 0.353], ["H", 0.6667, 0.1667, 0.353], ["H", 0.8333, 0.5, 0.353], ["H", 0.0, 0.8333, 0.353], ["H", 0.0, 0.3333, 0.353], ["Si", 0.9963, 0.5009, 0.9989], ["Si", 0.1606, 0.8302, 0.9998], ["Si", 0.999, 0.0002, 0.0022], ["Si", 0.1696, 0.3374, 0.9997], ["Si", 0.3369, 0.6682, 0.9983], ["Si", 0.3332, 0.1652, 0.9981], ["Si", 0.4985, 0.4975, 0.0013], ["Si", 0.6673, 0.8346, 0.002], ["Si", 0.5001, 0.9978, 0.9998], ["Si", 0.6606, 0.3296, 0.9973], ["Si", 0.83, 0.6642, 0.0012], ["Si", 0.8396, 0.1676, 0.9996], ["C", 0.167, 0.6665, 0.0126], ["C", 0.3316, 0.9983, 0.0126], ["C", 0.1688, 0.1688, 0.0136], ["C", 0.3335, 0.5014, 0.0143], ["C", 0.4995, 0.8333, 0.0147], ["C", 0.4973, 0.3299, 0.0139], ["C", 0.665, 0.6659, 0.0144], ["C", 0.8335, 0.9997, 0.0154], ["C", 0.668, 0.1664, 0.0123], ["C", 0.8285, 0.496, 0.0137], ["C", 0.9972, 0.8321, 0.015], ["C", 0.0027, 0.3377, 0.0137], ["Si", 0.167, 0.6664, 0.0561], ["Si", 0.333, 0.9998, 0.0562], ["Si", 0.1679, 0.1677, 0.0566], ["Si", 0.3328, 0.5002, 0.0568], ["Si", 0.4994, 0.8331, 0.057], ["Si", 0.4992, 0.332, 0.0565], ["Si", 0.6664, 0.6664, 0.0571], ["Si", 0.8332, 0.9999, 0.0574], ["Si", 0.6672, 0.1669, 0.0559], ["Si", 0.8319, 0.4983, 0.0564], ["Si", 0.9994, 0.8328, 0.0572], ["Si", 0.0007, 0.3346, 0.0564], ["C", 0.1667, 0.5, 0.071], ["C", 0.3333, 0.8333, 0.071], ["C", 0.1667, 1.0, 0.071], ["C", 0.3333, 0.3333, 0.071], ["C", 0.5, 0.6667, 0.071], ["C", 0.5, 0.1667, 0.071], ["C", 0.6667, 0.5, 0.071], ["C", 0.8333, 0.8333, 0.071], ["C", 0.6667, 1.0, 0.071], ["C", 0.8333, 0.3333, 0.071], ["C", 0.0, 0.6667, 0.071], ["C", 0.0, 0.1667, 0.071], ["Si", 0.1667, 0.5, 0.1137], ["Si", 0.3333, 0.8333, 0.1137], ["Si", 0.1667, 1.0, 0.1137], ["Si", 0.3333, 0.3333, 0.1137], ["Si", 0.5, 0.6667, 0.1137], ["Si", 0.5, 0.1667, 0.1137], ["Si", 0.6667, 0.5, 0.1137], ["Si", 0.8333, 0.8333, 0.1137], ["Si", 0.6667, 1.0, 0.1137], ["Si", 0.8333, 0.3333, 0.1137], ["Si", 0.0, 0.6667, 0.1137], ["Si", 0.0, 0.1667, 0.1137], ["C", 0.1667, 0.6667, 0.128], ["C", 0.3333, 0.0, 0.128], ["C", 0.1667, 0.1667, 0.128], ["C", 0.3333, 0.5, 0.128], ["C", 0.5, 0.8333, 0.128], ["C", 0.5, 0.3333, 0.128], ["C", 0.6667, 0.6667, 0.128], ["C", 0.8333, 0.0, 0.128], ["C", 0.6667, 0.1667, 0.128], ["C", 0.8333, 0.5, 0.128], ["C", 0.0, 0.8333, 0.128], ["C", 0.0, 0.3333, 0.128], ["Si", 0.1667, 0.6667, 0.1706], ["Si", 0.3333, 0.0, 0.1706], ["Si", 0.1667, 0.1667, 0.1706], ["Si", 0.3333, 0.5, 0.1706], ["Si", 0.5, 0.8333, 0.1706], ["Si", 0.5, 0.3333, 0.1706], ["Si", 0.6667, 0.6667, 0.1706], ["Si", 0.8333, 0.0, 0.1706], ["Si", 0.6667, 0.1667, 0.1706], ["Si", 0.8333, 0.5, 0.1706], ["Si", 0.0, 0.8333, 0.1706], ["Si", 0.0, 0.3333, 0.1706], ["C", 1.0, 0.5, 0.1847], ["C", 0.1667, 0.8333, 0.1847], ["C", 0.0, 0.0, 0.1847], ["C", 0.1667, 0.3333, 0.1847], ["C", 0.3333, 0.6667, 0.1847], ["C", 0.3333, 0.1667, 0.1847], ["C", 0.5, 0.5, 0.1847], ["C", 0.6667, 0.8333, 0.1847], ["C", 0.5, 1.0, 0.1847], ["C", 0.6667, 0.3333, 0.1847], ["C", 0.8333, 0.6667, 0.1847], ["C", 0.8333, 0.1667, 0.1847], ["Si", 1.0, 0.5, 0.2275], ["Si", 0.1667, 0.8333, 0.2275], ["Si", 0.0, 0.0, 0.2275], ["Si", 0.1667, 0.3333, 0.2275], ["Si", 0.3333, 0.6667, 0.2275], ["Si", 0.3333, 0.1667, 0.2275], ["Si", 0.5, 0.5, 0.2275], ["Si", 0.6667, 0.8333, 0.2275], ["Si", 0.5, 1.0, 0.2275], ["Si", 0.6667, 0.3333, 0.2275], ["Si", 0.8333, 0.6667, 0.2275], ["Si", 0.8333, 0.1667, 0.2275], ["C", 0.1667, 0.6667, 0.2417], ["C", 0.3333, 0.0, 0.2417], ["C", 0.1667, 0.1667, 0.2417], ["C", 0.3333, 0.5, 0.2417], ["C", 0.5, 0.8333, 0.2417], ["C", 0.5, 0.3333, 0.2417], ["C", 0.6667, 0.6667, 0.2417], ["C", 0.8333, 0.0, 0.2417], ["C", 0.6667, 0.1667, 0.2417], ["C", 0.8333, 0.5, 0.2417], ["C", 0.0, 0.8333, 0.2417], ["C", 0.0, 0.3333, 0.2417], ["H", 0.1667, 0.6667, 0.2659], ["H", 0.3333, 0.0, 0.2659], ["H", 0.1667, 0.1667, 0.2659], ["H", 0.3333, 0.5, 0.2659], ["H", 0.5, 0.8333, 0.2659], ["H", 0.5, 0.3333, 0.2659], ["H", 0.6667, 0.6667, 0.2659], ["H", 0.8333, 0.0, 0.2659], ["H", 0.6667, 0.1667, 0.2659], ["H", 0.8333, 0.5, 0.2659], ["H", 0.0, 0.8333, 0.2659], ["H", 0.0, 0.3333, 0.2659], ["O", 0.7008, 0.352, 0.6573], ["O", 0.8731, 0.1691, 0.9644], ["Al", 0.4239, 0.3157, 0.7646], ["O", 0.9633, 0.2564, 0.9097], ["Ta", 0.9827, 0.9189, 0.7724], ["O", 0.7861, 0.5359, 0.9071], ["Ta", 0.4008, 0.5669, 0.7437], ["O", 0.0118, 0.0153, 0.9651], ["O", 0.0207, 0.0934, 0.7573], ["Al", 0.0199, 0.193, 0.9423], ["Al", 0.6195, 0.2195, 0.8673], ["Ta", 0.9854, 0.1337, 0.6779], ["O", 0.225, 0.0556, 0.8605], ["O", 0.2874, 0.6412, 0.7566], ["O", 0.9895, 0.1503, 0.8561], ["O", 0.0728, 0.2629, 0.8073], ["O", 0.4489, 0.3768, 0.9117], ["Al", 0.4656, 0.4049, 0.8725], ["O", 0.4175, 0.3173, 0.7214], ["O", 0.5234, 0.1682, 0.9011], ["O", 0.9922, 0.8133, 0.9144], ["O", 0.2109, 0.7874, 0.8574], ["O", 0.8771, 0.3862, 0.806], ["O", 0.7571, 0.9125, 0.8702], ["Ta", 0.3393, 0.9628, 0.8743], ["N", 0.1518, 0.3341, 0.6593], ["O", 0.8082, 0.8126, 0.7423], ["O", 0.6846, 0.05, 0.753], ["O", 0.9967, 0.9977, 0.6543], ["O", 0.8401, 0.7086, 0.7879], ["O", 0.4668, 0.8699, 0.8876], ["O", 0.1924, 0.8479, 0.6564], ["N", 0.674, 0.1523, 0.8025], ["O", 0.5261, 0.8809, 0.7042], ["Al", 0.0755, 0.4244, 0.8935], ["O", 0.5257, 0.8051, 0.8295], ["O", 0.26, 0.8158, 0.718], ["Al", 0.7375, 0.6149, 0.7513], ["O", 0.1423, 0.1814, 0.7047], ["O", 0.8514, 0.1693, 0.6547], ["O", 0.5291, 0.6946, 0.913], ["O", 0.2786, 0.3776, 0.7626], ["O", 0.2513, 0.4723, 0.9026], ["O", 0.5735, 0.6721, 0.7137], ["Ta", 0.9127, 0.5829, 0.8022], ["O", 0.4901, 0.0009, 0.6559], ["Ta", 0.376, 0.5259, 0.936], ["Ta", 0.3478, 0.8437, 0.6801], ["N", 0.3083, 0.6675, 0.6602], ["N", 0.3609, 0.6693, 0.9593], ["Ta", 0.5719, 0.7764, 0.8694], ["O", 0.0209, 0.4896, 0.7062], ["O", 0.7415, 0.2962, 0.7178], ["O", 0.56, 0.7824, 0.7649], ["O", 0.0565, 0.5832, 0.9032], ["O", 0.8307, 0.6591, 0.9643], ["O", 0.3316, 0.1537, 0.9595], ["Al", 0.4681, 0.1286, 0.8011], ["O", 0.8262, 0.6551, 0.6552], ["O", 0.0497, 0.9837, 0.8114], ["Ta", 0.7559, 0.2776, 0.7638], ["O", 0.4766, 0.0925, 0.843], ["O", 0.5007, 0.983, 0.9623], ["Ta", 0.5957, 0.9361, 0.7949], ["O", 0.841, 0.0337, 0.7065], ["Ta", 0.6626, 0.644, 0.6782], ["Al", 0.4966, 0.2615, 0.9334], ["Ta", 0.8361, 0.4455, 0.691], ["Al", 0.848, 0.1018, 0.8866], ["Ta", 0.133, 0.982, 0.9343], ["O", 0.8052, 0.4894, 0.7633], ["O", 0.3311, 0.1907, 0.6569], ["Ta", 0.2442, 0.8019, 0.7631], ["O", 0.7598, 0.568, 0.7094], ["N", 0.4066, 0.9377, 0.7857], ["Al", 0.0858, 0.2725, 0.7676], ["O", 0.3385, 0.199, 0.7994], ["O", 0.667, 0.8435, 0.9648], ["O", 0.9845, 0.5142, 0.962], ["O", 0.1312, 0.9002, 0.7556], ["O", 0.0395, 0.4457, 0.8554], ["N", 0.499, 0.4928, 0.6596], ["O", 0.5477, 0.2459, 0.7676], ["Ta", 0.5553, 0.8755, 0.9367], ["O", 0.902, 0.6163, 0.8473], ["O", 0.7673, 0.1859, 0.8625], ["Ta", 0.9413, 0.6301, 0.9342], ["Ta", 0.6747, 0.9004, 0.7283], ["O", 0.9422, 0.3009, 0.7583], ["Al", 0.1526, 0.499, 0.6788], ["Ta", 0.1648, 0.1605, 0.8362], ["O", 0.7167, 0.0114, 0.9167], ["Ta", 0.8799, 0.2139, 0.8239], ["O", 0.5486, 0.5165, 0.7626], ["O", 0.995, 0.4921, 0.6544], ["O", 0.6, 0.6019, 0.8654], ["O", 0.7999, 0.0164, 0.8081], ["O", 0.4887, 0.4869, 0.9646], ["O", 0.2939, 0.4863, 0.7066], ["Al", 0.7454, 0.5595, 0.8704], ["O", 0.1014, 0.1194, 0.9159], ["O", 0.1314, 0.8256, 0.963], ["N", 0.1025, 0.6828, 0.7936], ["O", 0.1793, 0.3436, 0.9614], ["Al", 0.0608, 0.6175, 0.8634], ["O", 0.6351, 0.3188, 0.9608], ["O", 0.3156, 0.3406, 0.8498], ["Ta", 0.324, 0.319, 0.6867], ["O", 0.618, 0.3808, 0.8585], ["O", 0.678, 0.8072, 0.6563], ["O", 0.2783, 0.9612, 0.9135]]}, "definitions": "The barrier for holes is the channel's valence edge less the insulator's, and that for electrons is the insulator's conduction edge less the channel's. By our own rule, the glass's valence edge passes over one filled level for every 20 anions, which in oxides usually puts it 0.2 to 0.7 eV under the highest, and with nitrogen can put it further. Its conduction edge passes over up to as many empty levels that are spread over fewer than ten atoms.", "run_times": ["r²SCAN and HSE06 on the channel's crystal (8 atoms): 8 s on 16 vCPUs (Intel Xeon).", "melt, quench and vibrations of the glass with PET-MAD, 6 runs (105 atoms): 2,579 to 3,092 s each on 4 vCPUs (AMD EPYC).", "r²SCAN relaxation of the glass in the DFT code, 6 runs (105 atoms): 155 to 717 s each on 16 vCPUs (AMD EPYC, Intel Xeon).", "levels of the glass in the DFT code, once with HSE06 and twice with dielectric-dependent PBE0, 6 runs (105 atoms): 257 to 639 s each on 16 vCPUs (AMD EPYC, Intel Xeon).", "melt and quench of the insulator on the channel with PET-MAD, 10 runs (279 atoms): 1,006 to 2,293 s each on 16 vCPUs (AMD EPYC).", "r²SCAN relaxation of the stack in the DFT code, 10 runs (375 atoms): 173 to 444 s each on 16 vCPUs (AMD EPYC, Intel Xeon)."]}